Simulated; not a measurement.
{"subject": "Diffusion of one O adatom on Ni(100)", "series": ["Adatoms on Ni(100), in which the adatom changes", "O adatoms on metals' fcc (100) faces, in which the substrate's metal changes"], "substrate": "The cell has Ni₈₀ and one adatom, in 10.05 × 10.05 Å at 90°, and is 23.0 Å high. It was cut from the fcc crystal (a = 3.554 Å in RPBE), with close-packed rows along x, and its lowest 32 atoms are held. In RPBE the slab's moments of over 0.3 μB are all parallel. The clean slab was relaxed in each semilocal method, also from one random shake, which found nothing lower by over 0.02 eV. No other reconstruction was tried, whatever the real face does.", "method": {"RPBE": "Plane-wave PAW in the DFT code, with a cutoff of 510 eV (the middle of a smooth one), 3 × 3 k-points centred on Γ, Gaussian smearing of 0.15 eV extrapolated to zero, and a dipole correction. Spin is collinear, with a free moment. Each site and saddle is converged to 0.03 eV/Å on DFT's own forces, and each saddle's DFT curvature along its path is negative or nearly zero, unless a doubt says otherwise. Forces had an SCF tolerance of 1e-6 eV an atom, which is looser than the default. Each energy had the default, and the program's search for lower electronic states. In a magnetic slab that search keeps the order of the slab's moments.", "r²SCAN+rVV10": "Converged in the same way at its own lattice constant (-2.5%), with a cutoff of 570 eV. RPBE's points didn't give its barriers, so it had a search of its own, from those paths.", "search": "The learned potential PET-MAD-S v1.6.0, corrected to this case's 14 RPBE points, proposed the structures. From 5 unlike places it found 1 site and traced 1 path between sites. Exchange with the surface's atoms isn't covered. Every energy here is DFT's, but which sites a saddle joins, and the stability of each point in other directions, rest on that corrected potential.", "left_out": "The energies have no zero-point or thermal part, and no spin–orbit coupling. The cell is neutral, and the surface has no defects but those named."}, "known_errors": ["Against 87 measured barriers on flat faces, mostly of metals, r²SCAN+rVV10's median error is 26% (0.08 eV), more often too high than too low, which misses our mark of 20%. Between cases that share an adatom or a substrate and differ by over 0.1 eV, it has the right order in 169 of 186 pairs, with a mean error of 47% of the mean difference. The measurements have errors too, and those of different laboratories sometimes differ severalfold. On the 67 that all three have, the median errors are 25% in r²SCAN+rVV10, 26% in PBEsol and 19% in RPBE.", "Against 26 measured adsorption energies of metal atoms, nearly all on metals, r²SCAN+rVV10's median error is 26% (0.53 eV; always guessing the measured median gives 15%), and it binds too strongly in 21. That misses our mark of 10%.", "A harder search from other starts, begun on another potential, was made for 24 random cases of this sort. It changed none of 31 barriers by over 0.03 eV, and 2 more had a value in only one of the searches. Rearranged structures are only met by chance, and it met one over 0.1 eV below the usual search's lowest in 1 of those cases. In one its lowest site was 1.6 eV (20%) higher.", "In 15 random cases on flat metals, two more layers with a finer k-mesh and more vacuum changed barriers by a mean of 0.01 eV (2% of their mean size) and at most 0.03 eV, and adsorption energies by a mean of 0.04 eV (1% or less of their mean size) and at most 0.14 eV. In 1 case the larger cell gave no barrier. In one more the two cells' lowest sites were unlike structures, 2.8 eV apart.", "In 11 random cases on flat metals, a wider cell changed barriers by a mean of 0.01 eV (3% of their mean size) and at most 0.07 eV, and adsorption energies by a mean of 0.04 eV (1% of their mean size) and at most 0.11 eV. In one more the two cells' lowest sites were unlike structures, 1.1 eV apart."], "meanings": "An adsorption energy is from the clean slab and the free atom, and is negative where the atom binds. A barrier for hopping is the highest saddle on the lowest route that was found from the adatom's lowest site to a copy of it, less that site's energy. A structure counts as rearranged, and not as a site, if an atom of the slab has left its place, or if the adatom lies over 2 Å below where it would touch the slab from above (by covalent radii).", "energies_eV": {"barrier for hopping, in the easiest direction": {"RPBE": 0.569, "r²SCAN+rVV10": 0.806}, "adsorption energy": {"RPBE": -5.202, "r²SCAN+rVV10": -5.891}}, "rates_per_second": {"about": "At 25, 100, 250 and 400 °C, for crossing one copy of that saddle from the site that its barrier counts from, by transition-state theory with no tunnelling or recrossing. Every method takes RPBE's prefactors, which treat the adatom alone, on a held slab, as a quantum harmonic oscillator. The prefactors haven't been checked against measurements, and an error of 0.1 eV in a barrier changes a rate 49-fold at 25 °C and 5.6-fold at 400 °C.", "hopping, in the easiest direction": {"prefactor": "3.2e12, 3.3e12, 3.5e12, 3.6e12 (from vibrations of 8.8, 8.8 and 10.6 THz at the site, and 13.8 and 15.7 THz across the saddle)", "RPBE": "7.6e2, 6.9e4, 1.2e7, 2.0e8", "r²SCAN+rVV10": "7.5e-2, 4.3e1, 6.1e4, 3.3e6"}}, "routes_in_RPBE": {"barrier for hopping, in the easiest direction": "Routes of this height span the whole plane. On the corrected potential one of them has 1 move, of 2.5 Å, and advances by (0.0, 2.5) Å."}, "sites_and_saddles_in_RPBE": {"lowest site": {"place": "a fourfold hollow", "nearest_neighbours_A": "4 Ni at 1.97", "height_over_the_clean_slab's_outermost_atom_A": 0.92, "most_displaced_atom_of_the_slab": "Ni, by 0.09 Å", "adatom's_Bader_charge_e": -0.96, "adatom's_Hirshfeld_moment_muB_along_the_top_layer's": 0.13, "change_in_the_work_function_eV": 0.08, "atoms_around_the_adatom_A": "O 0.00 0.00 0.00; Ni 1.25 1.25 -0.86; Ni -1.25 1.25 -0.86; Ni -1.25 -1.25 -0.86; Ni 1.25 -1.25 -0.86; Ni 0.00 0.00 -2.72; Ni 0.00 2.51 -2.64; Ni 2.51 0.00 -2.64; Ni -2.51 0.00 -2.64; Ni 0.00 -2.51 -2.64; Ni 3.77 1.25 -0.93; Ni 1.25 3.77 -0.93; Ni -1.25 3.77 -0.93; Ni -3.77 1.25 -0.93; Ni -3.77 -1.25 -0.93; Ni -1.25 -3.77 -0.93; Ni 1.25 -3.77 -0.93; Ni 3.77 -1.25 -0.93"}, "saddle of the hop": {"energy_over_the_lowest_site_eV": 0.569, "place": "a bridge", "nearest_neighbours_A": "2 Ni at 1.77", "height_over_the_clean_slab's_outermost_atom_A": 1.36, "most_displaced_atom_of_the_slab": "Ni, by 0.15 Å", "adatom's_Bader_charge_e": -0.82, "adatom's_Hirshfeld_moment_muB_along_the_top_layer's": 0.28, "change_in_the_work_function_eV": 0.25, "adatom's_rough_share_of_the_motion_along_the_path": 0.95, "atoms_around_the_adatom_A": "O 0.00 0.00 0.00; Ni 1.29 0.03 -1.21; Ni -1.29 0.03 -1.21; Ni -1.27 -2.53 -1.38; Ni 1.27 -2.53 -1.38; Ni 1.27 2.58 -1.38; Ni -1.27 2.58 -1.38; Ni 0.00 -1.23 -3.07; Ni 0.00 1.28 -3.07; Ni 3.78 0.03 -1.37; Ni -3.78 0.03 -1.37; Ni -2.50 -1.21 -3.06; Ni 2.50 -1.21 -3.06; Ni 2.50 1.27 -3.06; Ni -2.50 1.27 -3.06"}}, "in_the_other_searches": {"r²SCAN+rVV10": {"lowest site": {"place": "a fourfold hollow", "nearest_neighbours_A": "4 Ni at 1.94", "size_of_the_adatom's_moment_muB": 0.14}, "saddle of the easiest hop": {"place": "a bridge", "nearest_neighbours_A": "2 Ni at 1.75", "size_of_the_adatom's_moment_muB": 0.35}}}, "clean_surface": {"work_function_eV": {"RPBE": 4.72, "r²SCAN+rVV10": 5.06}, "top_layer's_d_band_centre_from_the_Fermi_level_eV": {"RPBE": {"Ni": -1.35}}, "largest_Hirshfeld_moment_of_an_atom_muB": {"RPBE": 0.76, "r²SCAN+rVV10": 0.79}}, "free_atom": {"moment_muB": {"RPBE": 2.0, "r²SCAN+rVV10": 2.0}}, "run_times": ["r²SCAN+rVV10 relaxation of a bulk metal in the DFT code (1 atoms): 9 s on 8 vCPUs (AMD EPYC).", "r²SCAN+rVV10 relaxation of a clean slab (80 atoms): 512 s on 16 vCPUs (AMD EPYC).", "RPBE relaxation of a bulk metal in the DFT code (1 atoms): 8 s on 8 vCPUs (AMD EPYC).", "RPBE relaxation of a clean slab, 2 runs (80 atoms): 27 to 224 s each on 16 vCPUs (AMD EPYC).", "search for sites and paths on the learned potential PET-MAD-S v1.6.0 (81 atoms): 87 s on 8 vCPUs (Intel Xeon).", "RPBE single points that steer the search in the DFT code, 2 runs (81 atoms): 16 to 19 s each on one H100.", "search for sites and paths on the learned potential PET-MAD-S v1.6.0, corrected to the DFT points so far, 6 runs (81 atoms): 112 to 196 s each on 8 vCPUs (AMD EPYC, Intel Xeon).", "RPBE points that settle a minimum, and its search for lower states, in the DFT code (81 atoms): 61 s on one H100.", "RPBE points that settle a saddle, and its search for lower states, in the DFT code (81 atoms): 104 s on one H100.", "RPBE single point of a clean slab, with the search for lower states, in the DFT code (80 atoms): 275 s on 16 vCPUs (AMD EPYC).", "RPBE states of a free atom in the DFT code (1 atoms): 16 s on 8 vCPUs (AMD EPYC).", "RPBE single points for the adatom's vibrations in the DFT code, 2 runs (81 atoms): 31 to 33 s each on one H100.", "r²SCAN+rVV10 single point of a clean slab, with the search for lower states, in the DFT code (80 atoms): 42 s on one H100.", "r²SCAN+rVV10 states of a free atom in the DFT code (1 atoms): 51 s on 8 vCPUs (AMD EPYC).", "r²SCAN+rVV10 points that settle a minimum, and its search for lower states, in the DFT code (81 atoms): 79 s on one H100.", "r²SCAN+rVV10 points that settle a saddle, and its search for lower states, in the DFT code, 2 runs (81 atoms): 67 to 131 s each on one H100."]}